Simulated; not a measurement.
{"formula": "C18H22Br4Hg2S2", "space_group": "P-1", "property": "electric field gradients and quadrupole couplings", "method": {"name": "r²SCAN+rVV10", "program": "dft", "known_error": "These runs use's own PAW data, which differ from the ground state's."}, "notes": ["The gradients are for atoms at rest. Vzz is the tensor's principal value of largest size. A coupling is the size of eQVzz/h, for the isotope's tabulated quadrupole moment Q (Stone, IAEA, INDC(NDS)-0833, 2021). A site's number counts its element's sites in the structure's order.", "Spin–orbit coupling is left out, which can move the gradients at and beside Hg. In our tests it moved some heavy elements' by next to nothing, and Bi's in Bi₂Se₃ by over half.", "We haven't compared a gradient at Hg with measurement, so the known error doesn't cover it.", "Our tests had no ²H. Where water or a CH₃, NH₃ or NH₄ group turns, a measured coupling is an average, and can be far smaller.", "The remaining notes are on the crystal's structure and ground state.", "The gap in r²SCAN+rVV10 is typically 20 to 30% too narrow, by our tests."], "caution": "Some of these results are doubtful; see the notes after them.", "structure": {"cell": {"a": 7.704, "b": 8.598, "c": 9.73, "alpha": 71.22, "beta": 73.22, "gamma": 91.5}, "sites": [["Hg", "2i", 0.2342, 0.5121, 0.0487], ["C", "2i", 0.0191, 0.833, 0.2841], ["C", "2i", 0.065, 0.1488, 0.5753], ["C", "2i", 0.0772, 0.1464, 0.8207], ["C", "2i", 0.2083, 0.7863, 0.2499], ["C", "2i", 0.2417, 0.1079, 0.5407], ["C", "2i", 0.2538, 0.1044, 0.7863], ["C", "2i", 0.3359, 0.0848, 0.6466], ["C", "2i", 0.4127, 0.5215, 0.3297], ["C", "2i", 0.4092, 0.5204, 0.4867], ["H", "2i", 0.0086, 0.8337, 0.5074], ["H", "2i", 0.0136, 0.1617, 0.93], ["H", "2i", 0.2907, 0.8437, 0.1302], ["H", "2i", 0.2802, 0.8166, 0.3214], ["H", "2i", 0.3048, 0.0952, 0.4304], ["H", "2i", 0.297, 0.4296, 0.5746], ["H", "2i", 0.3263, 0.0862, 0.8696], ["H", "2i", 0.3836, 0.6409, 0.498], ["H", "2i", 0.4348, 0.401, 0.3176], ["H", "2i", 0.4723, 0.0492, 0.6211], ["H", "2i", 0.5186, 0.6146, 0.2373], ["S", "2i", 0.1935, 0.56, 0.3001], ["Br", "2i", 0.1527, 0.6626, 0.8072], ["Br", "2i", 0.4008, 0.242, 0.0886]], "relaxed_in": "r²SCAN+rVV10", "starting_structure": "a measured one from the Crystallography Open Database"}, "values": {"sites": {"Hg": {"Vzz_1e21_V_per_m2": 28.0, "asymmetry": 0.79, "Vzz_axis": "at 89° to its shortest bond (to S)", "isotope": "201Hg", "quadrupole_coupling_size_MHz": 262, "highest_NQR_line_MHz": 144}, "C1": {"Vzz_1e21_V_per_m2": 2.58, "asymmetry": 0.69}, "C2": {"Vzz_1e21_V_per_m2": 3.09, "asymmetry": 0.2}, "C3": {"Vzz_1e21_V_per_m2": 3.13, "asymmetry": 0.14}, "C4": {"Vzz_1e21_V_per_m2": 3.14, "asymmetry": 0.28}, "C5": {"Vzz_1e21_V_per_m2": 3.18, "asymmetry": 0.12}, "C6": {"Vzz_1e21_V_per_m2": 3.23, "asymmetry": 0.1}, "C7": {"Vzz_1e21_V_per_m2": 3.15, "asymmetry": 0.2}, "C8": {"Vzz_1e21_V_per_m2": 3.27, "asymmetry": 0.18}, "C9": {"Vzz_1e21_V_per_m2": 0.96, "asymmetry": 0.92}, "H1": {"Vzz_1e21_V_per_m2": 2.71, "asymmetry": 0.07, "isotope": "2H", "quadrupole_coupling_size_MHz": 0.187, "highest_NQR_line_MHz": 0.144}, "H2": {"Vzz_1e21_V_per_m2": 2.69, "asymmetry": 0.07, "isotope": "2H", "quadrupole_coupling_size_MHz": 0.186, "highest_NQR_line_MHz": 0.143}, "H3": {"Vzz_1e21_V_per_m2": 2.6, "asymmetry": 0.01, "isotope": "2H", "quadrupole_coupling_size_MHz": 0.18, "highest_NQR_line_MHz": 0.135}, "H4": {"Vzz_1e21_V_per_m2": 2.64, "asymmetry": 0.03, "isotope": "2H", "quadrupole_coupling_size_MHz": 0.183, "highest_NQR_line_MHz": 0.138}, "H5": {"Vzz_1e21_V_per_m2": 2.73, "asymmetry": 0.06, "isotope": "2H", "quadrupole_coupling_size_MHz": 0.189, "highest_NQR_line_MHz": 0.145}, "H6": {"Vzz_1e21_V_per_m2": 2.59, "asymmetry": 0.04, "isotope": "2H", "quadrupole_coupling_size_MHz": 0.179, "highest_NQR_line_MHz": 0.136}, "H7": {"Vzz_1e21_V_per_m2": 2.73, "asymmetry": 0.06, "isotope": "2H", "quadrupole_coupling_size_MHz": 0.189, "highest_NQR_line_MHz": 0.144}, "H8": {"Vzz_1e21_V_per_m2": 2.62, "asymmetry": 0.05, "isotope": "2H", "quadrupole_coupling_size_MHz": 0.181, "highest_NQR_line_MHz": 0.138}, "H9": {"Vzz_1e21_V_per_m2": 2.57, "asymmetry": 0.05, "isotope": "2H", "quadrupole_coupling_size_MHz": 0.177, "highest_NQR_line_MHz": 0.135}, "H10": {"Vzz_1e21_V_per_m2": 2.81, "asymmetry": 0.06, "isotope": "2H", "quadrupole_coupling_size_MHz": 0.194, "highest_NQR_line_MHz": 0.149}, "H11": {"Vzz_1e21_V_per_m2": 2.56, "asymmetry": 0.03, "isotope": "2H", "quadrupole_coupling_size_MHz": 0.177, "highest_NQR_line_MHz": 0.134}, "S": {"Vzz_1e21_V_per_m2": -16.7, "asymmetry": 0.78, "isotope": "33S", "quadrupole_coupling_size_MHz": 28.0, "highest_NQR_line_MHz": 15.3}, "Br1": {"Vzz_1e21_V_per_m2": 36.3, "asymmetry": 0.4, "isotope": "79Br", "quadrupole_coupling_size_MHz": 271, "highest_NQR_line_MHz": 139}, "Br2": {"Vzz_1e21_V_per_m2": 27.2, "asymmetry": 0.47, "isotope": "79Br", "quadrupole_coupling_size_MHz": 203, "highest_NQR_line_MHz": 105}}}, "ground_state": {"method": "r²SCAN+rVV10", "program": "dft", "energy_above_hull_meV_per_atom": 86, "magnetic_order": "none"}, "notes_on_the_results": {"notes": ["Where the asymmetry is near 1, Vzz's sign and axis say little."]}, "run_times": {"this_property": ["r²SCAN+rVV10 single point with electric field gradients (48 atoms, 80 k-points): 1.7 min on 4 vCPUs (Intel Xeon)."]}}